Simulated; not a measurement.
{"formula": "WCoSi", "space_group": "Pnma", "property": "magnetic ground state among collinear orders", "method": {"name": "r²SCAN", "program": "dft", "known_error": "On metals of V to Ni other than oxides and halides in our tests, it told rightly whether a magnet has a net moment or is an antiferromagnet in 82 of 96, made strong magnets' net moments 14% too large on average, and gave moments to 13 of 22 that have no magnetic order. Its competing phases and elements may have used any of our builds. Put on one zero, their energies agreed within 0.13 meV per atom in nine of ten, but about one magnetic run in fifty ended in another state."}, "notes": ["The moments are spins alone, and a site's is that within a sphere whose radius is about 0.4 of its atom's shortest bond.", "The values with spin–orbit coupling rest on a further run, with no atom moved and the spins started along c. All the others leave it out.", "r²SCAN puts the magnetic metals Cr, Fe and Co too low in energy beside many of their compounds, so one that has been made can seem unstable, most of all where that element is among its competing phases.", "Plain r²SCAN's moments in the antiferromagnetic metals that we tested were about right where the measured ones are large, but 1 to 2 μB too high where those are about 2 μB or less. Plain r²SCAN also gives moments, small or large, to many metals that have no magnetic order."], "caution": "Some of these results are doubtful; see the notes after them.", "values": {"magnetic_order": "antiferromagnetic", "kind_of_order_is_decided_in_this_method": false, "net_moment_μB_per_formula_unit": 0.0, "site_moments_μB": {"W": [0.05, -0.05], "Co": [0.36, -0.36]}, "with_spin_orbit": {"sizes_of_spin_moments_μB": {"Co": 0.37}}, "without_it_on_the_same_k_points": {"sizes_of_spin_moments_μB": {"Co": 0.36}}, "list_of_orders": [{"order": "the ground state's order (spins opposed in all of the Co–Co pairs at 3.97 Å)", "energy_meV_per_magnetic_atom": -2.1}, {"order": "spins opposed in half of the Co–Co pairs at 3.97 Å", "energy_meV_per_magnetic_atom": -0.6}, {"order": "no moments", "energy_meV_per_magnetic_atom": -0.1}, {"order": "parallel spins (0.2 μB on Co)", "energy_meV_per_magnetic_atom": 0}]}, "structure": {"cell": {"a": 6.037, "b": 3.574, "c": 6.876}, "sites": [["W", "4c", 0.0242, 0.25, 0.1681], ["Co", "4c", 0.1471, 0.25, 0.5623], ["Si", "4c", 0.2794, 0.25, 0.876]], "relaxed_in": "r²SCAN", "starting_structure": "a calculated one from the Open Quantum Materials Database"}, "ground_state": {"method": "r²SCAN", "program": "dft", "energy_above_hull_meV_per_atom": 85}, "notes_on_the_results": {"notes": ["By their coarse meshes of k-points, the list's energies can be several meV off.", "With no atom moved, an order that alternates from cell to cell lies 10 meV per Co lower than the order that the search found.", "The crystal lies 85 meV per atom above another structure of this formula, one from our own calculations in space group Ama2.", "The magnetic order is undecided, since the lowest states are too close to rank with confidence. The values are for one of them. Spins are parallel out to 3.57 Å, and opposed in all of the Co–Co pairs at 3.97 Å and in all at 4.07 Å. The spins form (100) layers 1.2 to 1.8 Å apart, two up and two down. DFT often gives a metal weak moments that the real one lacks, so this one's may not be real.", "This is the lowest state found from 14 collinear starts. The list's distances and energies, per Co, are from rougher runs with fewer k-points, on the structure relaxed from parallel spins. With the two compared states relaxed and with the full k-points, this state lies 1.9 meV per Co below parallel spins."]}}